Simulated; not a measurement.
{"formula": "Cs2V4O9", "space_group": "I-42d", "property": "effective masses", "method": {"name": "r²SCAN+U without spin–orbit coupling or phonons, as the bare bands' conductivity masses, averaged over each edge's carriers at 300 K", "program": "The DFT code and BoltzTraP2 26.3.1"}, "notes": ["A carrier's mass is the harmonic mean over directions.", "The distance to the next band is the least at one k-point, among the states within 0.1 eV of the edge.", "The masses are averaged over magnetic domains.", "The moments are held in their order, which a real crystal may have lost at 300 K. Another order, even of nearly the same energy, can halve or double a heavy mass.", "Values are capped at 50 mₑ. A heavier mass is only rough, and the interpolation's noise can make it far too light.", "These masses can depend strongly on the U, and with the same U two codes differed by a quarter in one of our tests. Real carriers in such a crystal may hop as small polarons, which are left out.", "The remaining notes are on the crystal's structure and ground state.", "r²SCAN+U can choose the wrong magnetic order, or give one to a crystal that really has none.", "A U can give moments to a compound with one d electron that really has none, as it does the metal SrVO₃, and VO₂, whose ions really pair."], "caution": "Some of these results are doubtful; see the notes after them.", "structure": {"cell": {"a": 5.731, "c": 30.554}, "sites": [["Cs", "8d", 0.2708, 0.25, 0.125], ["V", "16e", 0.1426, 0.7103, 0.0241], ["O", "4a", 0, 0, 0], ["O", "16e", 0.121, 0.6849, 0.4836], ["O", "16e", 0.2149, 0.7359, 0.1753]], "relaxed_in": "r²SCAN+U (U = 1 eV on V)", "starting_structure": "a calculated one from the Materials Project"}, "values": {"electron_mass_mₑ": 39, "electron_masses_by_direction_mₑ": {"in the ab plane": 29, "along c": "over 50"}, "electron_density_of_states_mass_mₑ": 15, "effective_density_of_conduction_states_at_300_K_per_cm3": 1.5e+21, "distance_to_the_next_conduction_band_of_its_spin_eV": 0.0, "hole_mass_mₑ": 19, "hole_masses_by_direction_mₑ": {"in the ab plane": 13, "along c": "over 50"}, "hole_density_of_states_mass_mₑ": 16, "effective_density_of_valence_states_at_300_K_per_cm3": 1.7e+21, "distance_to_the_next_valence_band_of_its_spin_eV": 0.0}, "ground_state": {"method": "r²SCAN+U", "program": "dft", "energy_above_hull_meV_per_atom": 0, "magnetic_order": "antiferromagnetic", "kind_of_order_is_decided_in_this_method": false}, "notes_on_the_results": {"notes": ["Electrons: 28.7 mₑ in the ab plane and 130 along c, with a harmonic mean of 38.7. Their density-of-states mass, with all bands and valleys, is 15.3 mₑ. At the edge's own wavevector, the next band of its spin lies 0.02 eV higher. Among the states within 0.1 eV of the edge, that vertical distance falls to zero.", "Holes: 12.6 mₑ in the ab plane and 9300 along c, with a harmonic mean of 18.9. Their density-of-states mass, with all bands and valleys, is 16.4 mₑ. Two bands of one spin meet at the edge, to within 5 meV.", "The gap of these bands, 2.22 eV, is well under HSE06's, 3.79, but HSE06 can overstate the gaps of such compounds, so either may be the nearer.", "The magnetic cell is twice as large as the crystal's primitive cell. That folds the bands, so the next band can be the same one, brought from another wavevector.", "A check of the slopes at some points suggests that the interpolation makes the electrons about 8% too heavy.", "A check of the slopes at some points suggests that the interpolation makes the holes about 10% too heavy.", "The remaining notes are on the crystal's structure and ground state.", "The magnetic order is undecided, since the lowest states are too close to rank with confidence."], "on_the_method": {"known_error": "We have no test on magnets or on bands as narrow as its electrons' and holes', whose masses depend strongly on the functional and the U, and whose real carriers often hop as small polarons."}}, "run_times": {"this_property": ["r²SCAN+U single point with band energies, 6 runs (60 atoms, 64 k-points, spin-polarised): from 2.1 min (bands at 20 k-points) to 10 min (bands at 160 k-points) on 16 vCPUs (AMD EPYC), summing to 42 min.", "BoltzTraP2, band interpolation and Boltzmann transport (60 atoms, 38 bands, 24 irreducible k-points): 4 s on 4 vCPUs (AMD EPYC).", "Together these used 11 vCPU-hours."]}}